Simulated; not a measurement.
{"formula": "Ba6Ru2ON6", "space_group": "R-3", "property": "a calculation that gave no result", "of": {"calculation": "the vibrations' shifts with pressure"}, "method": {"name": "the vibrations' shifts with pressure, for the crystal as relaxed in r²SCAN", "program": "dft"}, "notes": ["The remaining notes are on the crystal's structure and ground state.", "r²SCAN can give a metal moments that are too large, or that the real one lacks, and can choose the wrong order."], "caution": "The crystal's structure or ground state is in some doubt; see the notes after the results.", "structure": {"cell": {"a": 8.046, "c": 17.295}, "sites": [["Ba", "18f", 0.016, 0.4289, 0.7478], ["Ru", "6c", 0, 0, 0.2492], ["O", "3a", 0, 0, 0], ["N", "18f", 0.0088, 0.2301, 0.2478]], "relaxed_in": "r²SCAN", "starting_structure": "a calculated one, made by putting other elements into a structure from the Materials Project or the Crystallography Open Database and relaxing it with the learned potential PET-OMat"}, "ground_state": {"method": "r²SCAN", "program": "dft", "energy_above_hull_meV_per_atom": 0, "magnetic_order": "antiferromagnetic"}, "notes_on_the_results": {"notes": ["It was stopped before it finished.", "The remaining notes are on the crystal's structure and ground state.", "The ground state's Fermi level lies about 0.2 eV below a gap of about 0.6 eV, with 2 holes between them for every 30 atoms.", "The ground state leaves out spin–orbit coupling, which is strong on Ru, and can change or remove the moments, and with them the order and any gap."]}, "run_times": {"this_calculation": ["r²SCAN relaxation in a fixed cell, 5 runs (30 atoms, 196 k-points, spin-polarised): from 54 s (2 steps) to 2.0 min (6 steps) on 16 vCPUs (AMD EPYC), summing to 7.1 min.", "r²SCAN finite-difference Γ-point phonons with their ground state, 2 runs (30 atoms, 196 k-points, spin-polarised): 5.1 to 6.9 h each on 16 vCPUs (Intel Xeon).", "r²SCAN finite-difference Γ-point phonons with their ground state, unfinished (30 atoms, 196 k-points, spin-polarised): 11 h on 16 vCPUs (Intel Xeon).", "Together these used 375 vCPU-hours."]}}